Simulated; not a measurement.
{"molecule": "InMe2Br", "what": "The cross section and rate for the ionisation of bromodimethylindium by electrons, with its polarisability, in the gas", "formula": "C2H6BrIn", "ligands": {"Me": "methyl"}, "about": "Each species is calculated as one molecule in vacuum, in its lowest form found. Molecules are chosen to fill series, and some have never been made.", "series": ["The ions of MMe2Br, in the gas", "The ions of InBrX2, in the gas", "The ions of InMe2X, in the gas", "The ions of InMeₙBr, in the gas", "The ions of InMe₃₋ₙBrₙ, in the gas"], "method": {"structure": "The lowest form found of the neutral, a singlet, from starts that the learned potential OrbMol-v2 proposed. It was relaxed in ωB97X-D3(BJ), in PySCF.", "cross_section": "The binary-encounter-Bethe (BEB) model of Kim and Rudd (Phys. Rev. A 50, 3954), a formula with no fitted constant, on the binding and kinetic energies of Hartree–Fock orbitals from PySCF 2.15.1. Those are in def2-TZVP. The level with the largest share (97%) of the orbital that ωB97X-D3(BJ)'s ion lacks is moved to ωB97M-V's vertical ionisation energy, as is any that lies above that, and the others keep Hartree–Fock's energies, which are often too deep. The rates depend strongly on those levels, so they're rougher than the peak. It's the total over all the ions that a collision gives, but leaves out excitation followed by autoionisation. Orbitals of like energies are listed together. Atoms beyond Ne have that basis uncontracted, and SBKJC core potentials, after Huo and Kim (Chem. Phys. Lett. 319, 576). Ionisation from those cores is left out.", "on_G₀W₀'s_levels": "The same sum, on ωB97X-D3(BJ)'s orbitals in that basis, with their binding energies from PySCF's G₀W₀ (density-fitted, by analytic continuation), and with no level moved. Each estimates a band of the photoelectron spectrum, without spin–orbit coupling, though beyond about 20 eV a real band often breaks up into satellites. Levels that DFT puts deeper than 40 eV only keep DFT's energies, and are marked so. A level's make-up is Löwdin's, in the free atoms' orbitals.", "dipole_and_polarisability": "ωB97M-V without its VV10 term, in PySCF, with all electrons in x2c-TZVPPall and diffuse functions. The polarisability is the electronic part alone, from the dipole in small static fields."}, "checks_against_measurements": ["On 13 measured peak cross sections of main-group molecules (etchants, CO2 and halides of Si, Ga, Ge and Sn), BEB on Hartree–Fock's levels is off by a mean of 1.54 Å² (20.6%), and it misses the limits that were set beforehand (20% in values, 50% in their differences, and 85% of those with the right sign). Its mean signed error is -9.8%, and its largest is 3.71 Å². Its differences between related molecules are 38% off, and 10 of the 11 that are clearly not zero have the right sign. On those 13, BEB on G₀W₀'s levels is off by 22.7%, and misses the limits too. On 7 more (alcohols, oxides of nitrogen and C2H2), which are too few to judge, the two are off by 12.5% and 20.6%, or 16.1% and 19.5% with a rough value for SiMe4.", "The rates, and the cross sections away from the peak, aren't checked.", "On 240 measured photoelectron bands up to 20 eV, of 50 small closed-shell molecules with no metal (matched in order), G₀W₀ is off by a mean of 0.24 eV (1.6%) and at most 1.0 eV, which passes the limit of 3% that was set beforehand. On 58 measured first bands of closed shells, many with heavy atoms, G₀W₀ is off by a mean of 0.15 eV (1.3%) and at most 0.5 eV, which passes the limit of 3% that was set beforehand. Radicals' aren't checked.", "On 16 measured polarisabilities (of hydrides, halides, three metallocenes and OsO4), ωB97M-V is off by a mean of 0.31 Å³ (3.6%), which passes the limit of 6% that was set beforehand, as do its trends. It had no case like this one, so this counts as unchecked."], "vertical_ionisation_energy_eV": {"ωB97M-V": 9.53, "PBE0-D3(BJ)": 9.2, "r²SCAN-D4": 9.03, "B2GP-PLYP-D3(BJ)": 9.39, "CCSD(T)": 9.55}, "Hartree–Fock_orbitals_[binding_eV,kinetic_eV,electrons]": [[10.0, 26.0, 2, "moved to the ionisation energy"], [10.6, 17.4, 2], [10.8, 24.8, 2], [11.1, 22.6, 2], [14.2, 21.9, 2], [15.2, 25.9, 8], [25.0, 43.5, 2], [25.1, 38.9, 2], [26.4, 30.3, 2], [28.3, 120.2, 6], [28.6, 107.1, 4], [97.7, 89.6, 6], [145.0, 59.7, 2], [305.3, 435.9, 4]], "BEB_cross_section_Å²": {"10 eV": 0.0775, "12 eV": 0.887, "15 eV": 2.59, "20 eV": 5.95, "30 eV": 10.1, "50 eV": 13.4, "70 eV": 14.0, "100 eV": 13.4, "200 eV": 10.6, "500 eV": 6.25, "1000 eV": 3.81}, "its_peak": {"eV": 70, "Å²": 14.0}, "BEB_rate_coefficient_for_Maxwellian_electrons_m³_per_s": {"kT = 2 eV": {"value": 4.5e-16, "with_the_methods'_highest_and_lowest_ionisation_energies": [4.4e-16, 5.2e-16]}, "kT = 3 eV": {"value": 3.5e-15, "with_the_methods'_highest_and_lowest_ionisation_energies": [3.5e-15, 3.8e-15]}, "kT = 5 eV": {"value": 2.1e-14, "with_the_methods'_highest_and_lowest_ionisation_energies": [2.1e-14, 2.3e-14]}, "kT = 10 eV": {"value": 1e-13, "with_the_methods'_highest_and_lowest_ionisation_energies": [1e-13, 1.1e-13]}}, "on_G₀W₀'s_levels": {"G₀W₀_levels_[binding_eV,kinetic_eV,electrons,make-up]": [[9.6, 26.0, 2, "60% Br 4p, 34% C 2p"], [10.1, 17.7, 2, "95% Br 4p"], [10.4, 25.6, 2, "64% Br 4p, 22% C 2p"], [10.6, 24.2, 2, "45% C 2p, 37% Br 4p"], [13.6, 22.9, 2, "39% C 2p, 34% In 5s"], [14.3, 26.4, 8, "58% C 2p, 37% H 1s"], [22.0, 48.4, 2, "40% C 2s, 33% H 1s"], [22.1, 42.6, 2, "46% C 2s, 37% H 1s"], [22.9, 53.9, 2, "53% Br 4s, 34% In 4d"], [24.7, 78.0, 2, "63% In 4d, 32% Br 4s"], [24.8, 114.6, 8, "94% In 4d"], [85.4, 89.9, 6, "100% In 4p", "DFT's"], [128.6, 60.5, 2, "99% In 4s", "DFT's"], [279.5, 435.5, 4, "99% C 1s", "DFT's"]], "BEB_cross_section_Å²": {"10 eV": 0.0671, "12 eV": 1.16, "15 eV": 3.15, "20 eV": 6.77, "30 eV": 11.4, "50 eV": 14.9, "70 eV": 15.4, "100 eV": 14.7, "200 eV": 11.6, "500 eV": 6.81, "1000 eV": 4.15}, "its_peak": {"eV": 68, "Å²": 15.4}, "BEB_rate_coefficient_for_Maxwellian_electrons_m³_per_s": {"kT = 2 eV": 5.5e-16, "kT = 3 eV": 4.2e-15, "kT = 5 eV": 2.5e-14, "kT = 10 eV": 1.2e-13}, "agreement": "Its first level, at 9.59 eV, is within 1% of ωB97M-V's vertical ionisation energy without its spin–orbit shift. Its peak is 10% above that on Hartree–Fock's levels, and its rate at kT = 3 eV is 19% above theirs."}, "in_ωB97M-V": {"dipole_moment_D": 3.63, "mean_polarisability_Å³": 12.8}, "atoms_in_ωB97X-D3(BJ)_Å": "In 0.000 0.000 0.000; C 0.757 0.532 -1.916; H 0.562 -0.286 -2.612; H 1.839 0.661 -1.845; H 0.308 1.447 -2.301; C -1.399 0.745 1.420; H -1.865 1.675 1.096; H -2.172 -0.009 1.582; H -0.886 0.908 2.369; Br 1.064 -2.097 0.822", "run_times": ["ωB97X-D3(BJ) relaxations of a neutral species, with its vibrations, and its single points in four functionals and with spin–orbit coupling, and its ions at that structure, its Hartree–Fock orbitals and its dipole in small fields, in PySCF (10 atoms): 919 s on 4 vCPUs (AMD EPYC).", "ωB97X-D3(BJ) single points of a neutral and its cation, with the neutral's Hartree–Fock orbitals and G0W0 levels, in PySCF (10 atoms): 44 s on 4 vCPUs (AMD EPYC)."]}